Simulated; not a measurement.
{"formula": "Mg6Rh", "space_group": "Cmcm", "property": "Bader charges", "method": {"name": "r²SCAN, with Bader's analysis of the density", "program": "our DFT code", "known_error": "In our tests on over 100 crystals, our DFT code's and VASP's mean charges of an element differed by 0.01 e in the median, and by about 0.3 e at most, in perchlorates, where our DFT code's match a calculation with all the electrons."}, "notes": ["A Bader charge is not an oxidation state: in a salt it's usually smaller, and in an alloy it also counts how the atoms share the space.", "Our own script averages the atoms' charges, and gives any maximum of the density on a bond between two like atoms of a non-metal or metalloid to those atoms.", "Electrons between the atoms, as in an electride, count as an atom's unless the density has a maximum there."], "caution": "Some of these results are doubtful; see the notes after them.", "values": {"mean_charges_e": {"Mg": null, "Rh": -5.65}, "mean_basin_volumes_Å3": {"Mg": 11.0, "Rh": 64.1}, "electrons_outside_the_atoms_per_formula_unit": null}, "structure": {"cell": {"a": 8.413, "b": 7.417, "c": 9.108}, "sites": [["Mg", "8e", 0.1729, 0, 0], ["Mg", "8f", 0, 0.3326, 0.0856], ["Mg", "8g", 0.1839, 0.7125, 0.25], ["Rh", "4c", 0, 0.0321, 0.25]], "relaxed_in": "r²SCAN", "starting_structure": "a calculated one from the Alexandria database"}, "ground_state": {"method": "r²SCAN", "program": "our DFT code", "energy_above_hull_meV_per_atom": 38, "magnetic_order": "none"}, "notes_on_the_results": {"notes": ["The density has maxima away from the nuclei, whose 1.13 electrons per formula unit belong to no atom.", "Some are so faint that a small change of the density could remove them. Mg has +1.13 e with them and about +0.94 without, so its charge is not settled.", "The basins leave out 8% of the cell, where the density is under 0.001 electrons per bohr³ or belongs to no atom."]}, "run_times": {"this_property": ["Our DFT code, r²SCAN single point with Bader charges (14 atoms, 360 k-points): 20 s on 16 vCPUs (AMD EPYC)."]}}